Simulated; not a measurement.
{"formula": "Al23B50", "space_group": "P-1", "property": "relaxed structure and formation energy", "method": {"name": "r²SCAN", "program": "dft", "known_error": "On alloys and other crystals with few anions or none in our tests, it missed measured formation enthalpies by 0.05 eV per atom and volumes by 1.5% on average. Its competing phases and elements may have used one too. Put on one zero, their energies agreed within 0.13 meV per atom in nine of ten, but about one magnetic run in fifty ended in another state."}, "notes": ["A learned potential took the relaxation's first steps, and DFT finished it. No distortion of lower symmetry was looked for, except any that an order of spins or orbitals brings, so the crystal may be unstable against one.", "The hull is built from a list of measured and predicted phases of these elements, in the same method. Most of those were relaxed by a learned potential and then loosely by DFT, which in a few left the potential's cell as it was.", "The states at the Fermi level are averaged over about 0.1 eV.", "A label such as Al1 counts that element's sites, in the structure's order.", "The formation energy is relative to fcc Al and α-rhombohedral B.", "Our list of phases has no other structure of this formula, so none was compared.", "The relaxed crystal is itself among the listed phases, one from the Materials Project."], "structure": {"cell": {"a": 6.101, "b": 10.211, "c": 10.198, "alpha": 95.7, "beta": 96.84, "gamma": 95.44}, "sites": [["Al", "1a", 0, 0, 0], ["Al", "2i", 0.0397, 0.5991, 0.119], ["Al", "2i", 0.1207, 0.802, 0.3622], ["Al", "2i", 0.1565, 0.3943, 0.4726], ["Al", "2i", 0.1952, 0.9955, 0.6031], ["Al", "2i", 0.2314, 0.6071, 0.7213], ["Al", "2i", 0.2818, 0.1984, 0.8415], ["Al", "2i", 0.3068, 0.8012, 0.9532], ["Al", "2i", 0.3567, 0.3949, 0.0836], ["Al", "2i", 0.3896, 0.0069, 0.2007], ["Al", "2i", 0.4419, 0.5985, 0.3203], ["Al", "2i", 0.4675, 0.1992, 0.4331], ["B", "2i", 0.0199, 0.6332, 0.8936], ["B", "2i", 0.0197, 0.9661, 0.2269], ["B", "2i", 0.0602, 0.2334, 0.0128], ["B", "2i", 0.0605, 0.5679, 0.3462], ["B", "2i", 0.0982, 0.8311, 0.1351], ["B", "2i", 0.1003, 0.1666, 0.4672], ["B", "2i", 0.14, 0.4337, 0.2532], ["B", "2i", 0.1399, 0.7667, 0.5865], ["B", "2i", 0.1795, 0.0331, 0.3739], ["B", "2i", 0.18, 0.3665, 0.7072], ["B", "2i", 0.22, 0.9671, 0.8265], ["B", "2i", 0.2213, 0.6339, 0.4922], ["B", "2i", 0.2595, 0.2323, 0.6148], ["B", "2i", 0.2603, 0.5657, 0.9479], ["B", "2i", 0.298, 0.8332, 0.7335], ["B", "2i", 0.3, 0.1668, 0.0662], ["B", "2i", 0.34, 0.4334, 0.8538], ["B", "2i", 0.3397, 0.7661, 0.1871], ["B", "2i", 0.3805, 0.3669, 0.3066], ["B", "2i", 0.383, 0.0348, 0.9721], ["B", "2i", 0.4202, 0.6329, 0.0937], ["B", "2i", 0.4198, 0.9657, 0.4276], ["B", "2i", 0.4584, 0.233, 0.2134], ["B", "2i", 0.4584, 0.5661, 0.5466], ["B", "2i", 0.4997, 0.1665, 0.6665]], "relaxed_in": "r²SCAN", "before_relaxation": {"source": "a calculated one from the Materials Project", "space_group": "P-1", "cell": {"a": 6.082, "b": 10.197, "c": 10.226, "alpha": 95.83, "beta": 96.85, "gamma": 95.69}, "sites": [["Al", "1a", 0, 0, 0], ["Al", "2i", 0.0398, 0.5989, 0.1191], ["Al", "2i", 0.1209, 0.8017, 0.362], ["Al", "2i", 0.1565, 0.3948, 0.4727], ["Al", "2i", 0.1957, 0.9954, 0.6033], ["Al", "2i", 0.2313, 0.6071, 0.7212], ["Al", "2i", 0.282, 0.1987, 0.8415], ["Al", "2i", 0.3072, 0.8011, 0.9531], ["Al", "2i", 0.3571, 0.395, 0.0838], ["Al", "2i", 0.3898, 0.0072, 0.2007], ["Al", "2i", 0.4417, 0.5983, 0.3202], ["Al", "2i", 0.4681, 0.1998, 0.4334], ["B", "2i", 0.0198, 0.6332, 0.8937], ["B", "2i", 0.0196, 0.9661, 0.2269], ["B", "2i", 0.0601, 0.2334, 0.0127], ["B", "2i", 0.0604, 0.5679, 0.3462], ["B", "2i", 0.0982, 0.8312, 0.1351], ["B", "2i", 0.1003, 0.1667, 0.4672], ["B", "2i", 0.1399, 0.4336, 0.2532], ["B", "2i", 0.1401, 0.7667, 0.5864], ["B", "2i", 0.1794, 0.0332, 0.374], ["B", "2i", 0.18, 0.3664, 0.7072], ["B", "2i", 0.2201, 0.9672, 0.8265], ["B", "2i", 0.2213, 0.6337, 0.4922], ["B", "2i", 0.2596, 0.2324, 0.6147], ["B", "2i", 0.2605, 0.5657, 0.9478], ["B", "2i", 0.2981, 0.8332, 0.7335], ["B", "2i", 0.3004, 0.167, 0.066], ["B", "2i", 0.34, 0.4335, 0.8538], ["B", "2i", 0.3397, 0.766, 0.1872], ["B", "2i", 0.3805, 0.367, 0.3065], ["B", "2i", 0.3832, 0.035, 0.972], ["B", "2i", 0.4202, 0.6328, 0.0938], ["B", "2i", 0.4198, 0.9658, 0.4275], ["B", "2i", 0.4585, 0.2332, 0.2135], ["B", "2i", 0.4585, 0.566, 0.5464], ["B", "2i", 0.4996, 0.1664, 0.6665]]}}, "values": {"formation_energy_eV_per_atom": -0.065, "energy_above_hull_meV_per_atom": 0, "cohesive_energy_eV_per_atom": 5.44, "band_gap_eV": 0.0, "states_at_fermi_level_per_eV_per_atom": 0.09, "unenhanced_sommerfeld_coefficient_mJ_per_K2_per_mol_of_atoms": 0.21, "density_g_per_cm3": 3.09, "volume_Å3_per_atom": 8.55, "magnetic_order": "none", "dimensions_of_bonding": 3, "is_polar": false, "nearest_neighbours_Å": {"B–B": 1.72, "Al–B": 2.29}, "neighbours": {"Al1, Al2, Al3, Al4, Al5, Al6, Al7, Al8, Al9, Al10, Al11 and Al12": "12 B at 2.29 to 2.44 Å", "B1, B2, B3, B6, B7, B8, B9, B11, B15, B16, B19 and B23": "3 B at 1.72 to 1.74 Å and 5 Al at 2.29 to 2.42 Å", "B4, B5, B10, B12, B13, B14, B17, B18, B20, B21, B22, B24 and B25": "3 B at 1.72 to 1.73 Å and 6 Al at 2.32 to 2.44 Å"}, "shortest_distances_of_other_pairs_Å": {"Al–Al": 2.89}, "lowest_mixture_of_other_formulas": [{"formula": "AlB2", "space_group": "P6/mmm", "share_of_atoms": 0.923, "formation_energy_eV_per_atom": -0.045, "structure_is_from": "the Materials Project"}, {"formula": "Al3B28", "space_group": "P1", "share_of_atoms": 0.077, "formation_energy_eV_per_atom": -0.039, "structure_is_by_analogy": true}], "energy_above_that_mixture_meV_per_atom": -21}, "notes_on_the_results": {"notes": ["No moments survive from a start with parallel spins."]}, "run_times": {"relaxation_and_ground_state": ["The learned potential PET-MAD, first guess at the structure, which DFT may not use (73 atoms): 12 s on 4 vCPUs (Intel Xeon).", "r²SCAN single point, 4 runs (73 atoms): from 18 s (16 k-points, spin-polarised) to 2.5 min (396 k-points) on 16 vCPUs (AMD EPYC), summing to 3.7 min.", "r²SCAN relaxation, 2 runs (73 atoms, 5 steps): 39 s (72 k-points) and 4.3 min (396 k-points) on 16 vCPUs (AMD EPYC).", "r²SCAN single point with band energies (73 atoms, 84 k-points, bands at 232 k-points): 2.2 min on 16 vCPUs (AMD EPYC).", "Together these used 2.9 vCPU-hours."]}}